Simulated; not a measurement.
{"formula": "Rb2Hg2PdCl8", "space_group": "C2/m", "property": "orbital make-up of the electronic states", "method": {"name": "r²SCAN+rVV10, with Löwdin's projections of the states", "program": "our DFT code", "known_error": "In our tests on 61 crystals, our DFT code and VASP agreed within 0.05 eV on a centre and 1 point on a share nine times in ten, but another choice of orbitals often changes a share by 10 to 60% of itself, and typically moves a centre by 0.1 eV, or by 0.3 for an early metal's d and 0.7 for a metal's p."}, "notes": ["Our DFT code projects the states on free atoms' orbitals, made orthogonal by Löwdin's method, and our own script averages over energy, so counts and shares are approximate.", "A shell's centre is the mean energy of the middle 80% of its filled states, over all its element's atoms, and its marks are the means around their 10% and 90% points. Its count includes its share of the bonds, so a formally empty shell has one too.", "Energies are from the valence-band top, and states are counted down to −12 eV, or −17 for Rb 4p, Hg 5d and Cl 3p. A shell may have gaps between its marks, so its centre is a mean and needn't be a level. Weight in a distant band can pull a mark far out, and the centre too.", "The shares of the highest filled and the lowest empty state are means over any states that are degenerate with them. Those within 0.3 eV can differ, since a flatter band nearby can outweigh that state.", "The rest of the states lies in shells that aren't named, such as most elements' outer s, or in no orbital, as between the atoms. Most metals' empty p shells aren't projected on, so their neighbours' counts and shares take in part of that weight.", "These states are calculated without spin–orbit coupling, which would split Hg 5d and Rb 4p.", "The remaining notes are on the crystal's structure and ground state.", "In our tests on compounds of Rh, Ir, Pd, Pt or Au with oxygen or a halogen, the gap in r²SCAN+rVV10 was typically 30 to 50% narrower than HSE06's, which may itself be too wide."], "structure": {"cell": {"a": 11.426, "b": 6.698, "c": 9.665, "beta": 109.36}, "sites": [["Rb", "4i", 0.3969, 0, 0.172], ["Hg", "4i", 0.1335, 0, 0.4015], ["Pd", "2a", 0, 0, 0], ["Cl", "4i", 0.0844, 0, 0.6937], ["Cl", "4i", 0.3503, 0, 0.5051], ["Cl", "8j", 0.1341, 0.2412, 0.1361]], "relaxed_in": "r²SCAN+rVV10", "starting_structure": "a calculated one from the Materials Project"}, "values": {"filled_shells": {"Rb 4p": {"electrons_per_atom": 6.0, "centre_eV": -9.29, "lower_mark_eV": -9.3, "upper_mark_eV": -9.2}, "Hg 5d": {"electrons_per_atom": 9.9, "centre_eV": -6.22, "lower_mark_eV": -7.0, "upper_mark_eV": -4.7}, "Pd 4d": {"electrons_per_atom": 8.8, "centre_eV": -1.42, "lower_mark_eV": -4.2, "upper_mark_eV": -0.1}, "Cl 3p": {"electrons_per_atom": 5.5, "centre_eV": -2.47, "lower_mark_eV": -4.6, "upper_mark_eV": -1.0}}, "shares_within_0.3_eV_of_the_valence_band_top_percent": {"Pd 4d": 63, "Cl 3p": 33, "Hg 5d": 1, "the rest": 4}, "shares_within_0.3_eV_of_the_conduction_band_bottom_percent": {"Cl 3p": 47, "Pd 4d": 44, "the rest": 9}, "shares_of_the_highest_filled_state_percent": {"Pd 4d": 61, "Cl 3p": 30, "Hg 5d": 2, "the rest": 7}, "shares_of_the_lowest_empty_state_percent": {"Cl 3p": 45, "Pd 4d": 43, "the rest": 11}}, "ground_state": {"method": "r²SCAN+rVV10", "program": "our DFT code", "energy_above_hull_meV_per_atom": 0, "magnetic_order": "none"}, "notes_on_the_results": {"notes": ["The highest energy at which Rb 4p holds most of the states is −9.15 eV, and the next band begins 1.90 eV above that."]}, "run_times": {"this_property": ["Our DFT code, r²SCAN+rVV10 single point with density of states (13 atoms, 75 k-points, 600-point k-mesh for the density of states): 36 s on 16 vCPUs (AMD EPYC)."]}}